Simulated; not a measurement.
{"formula": "Rb2SrCr2O8", "space_group": "R-3m", "property": "Seebeck coefficient against doping and temperature", "of": {"carriers": "electrons"}, "method": {"name": "Boltzmann equation at a constant relaxation time, on HSE06's bands with spin–orbit coupling, as our own script fitted them to its levels and r²SCAN's", "program": "The DFT code and BoltzTraP2 26.3.1", "known_error": "In our only tests with gaps over 1 eV in r²SCAN, on three oxides and TiCoSb, whose gaps reach 2.2 eV, it fell short of all 14 measured coefficients, typically by a third."}, "notes": ["BoltzTraP2 interpolated the bands from 55 k-points that symmetry leaves distinct, and misses further points near the edges by about 1 meV.", "Each mass is that of one parabolic band with as many electrons and the same conductivity or Seebeck coefficient.", "The values without an axis are for grains of all orientations side by side.", "While one sign of carrier conducts, the coefficient depends on how the relaxation time changes with energy, and not on its length. The second set of values has scattering in proportion to the density of states, which in doped crystals missed measurements by more, nearly always falling short, and sometimes had the wrong sign.", "Doping only moves the Fermi level in the static crystal's bands, which is crude at 10²¹ per cm³. Phonon drag and polarons are left out, and whether the crystal can be so doped or so heated isn't calculated.", "The remaining notes are on the crystal's structure and ground state.", "In a chromate or an alkali metal's vanadate, the gap in r²SCAN can be too wide, as four were by 15 to 23% in our tests."], "caution": "Some of these results are doubtful; see the notes after them.", "values": {"net_doping_per_cm3": [1e+18, 1e+19, 1e+20, 1e+21], "seebeck_coefficient_microvolt_per_K": {"300 K": [-720, -522, -325, -138], "600 K": [-784, -586, -387, -190], "900 K": [-820, -622, -424, -226]}, "seebeck_coefficient_with_scattering_by_density_of_states_microvolt_per_K": {"300 K": [-658, -460, -264, -85], "600 K": [-742, -543, -346, -151], "900 K": [-786, -588, -389, -192]}, "seebeck_coefficient_by_axis_microvolt_per_K": {"a": {"300 K": [-719, -521, -324, -138], "600 K": [-787, -588, -390, -194], "900 K": [-826, -627, -429, -231]}, "c": {"300 K": [-722, -524, -326, -138], "600 K": [-778, -579, -381, -181], "900 K": [-809, -610, -412, -212]}}, "conductivity_over_relaxation_time_1e18_per_ohm_m_s": {"300 K": [0.0073, 0.073, 0.72, 6.1], "600 K": [0.0044, 0.044, 0.43, 3.9], "900 K": [0.0029, 0.029, 0.29, 2.7]}, "conductivity_over_relaxation_time_by_axis_1e18_per_ohm_m_s": {"a": {"300 K": [0.0075, 0.075, 0.74, 6.2], "600 K": [0.0045, 0.045, 0.45, 4.0], "900 K": [0.0031, 0.031, 0.3, 2.8]}, "c": {"300 K": [0.007, 0.07, 0.69, 5.9], "600 K": [0.0041, 0.041, 0.41, 3.6], "900 K": [0.0026, 0.026, 0.26, 2.3]}}, "fermi_level_above_the_conduction_band_bottom_eV": {"300 K": [-0.16, -0.1, -0.04, 0.04], "600 K": [-0.38, -0.26, -0.14, -0.01], "900 K": [-0.62, -0.44, -0.26, -0.08]}, "conductivity_mass_in_electron_masses": {"300 K": [3.8, 3.9, 3.9, 4.6], "600 K": [6.4, 6.4, 6.5, 7.3], "900 K": [9.6, 9.6, 9.7, 11]}, "seebeck_mass_in_electron_masses": {"300 K": [5.8, 5.8, 5.8, 5.4], "600 K": [4.7, 4.7, 4.7, 4.4], "900 K": [4.2, 4.2, 4.2, 4.0]}, "highest_power_factor_over_relaxation_time_1e10_W_per_m_K2_s": {"300 K": 12, "600 K": 14, "900 K": 14}, "doping_at_that_power_factor_per_cm3": {"300 K": 6e+20, "600 K": 1e+21, "900 K": 1e+21}, "seebeck_coefficient_at_that_power_factor_microvolt_per_K": {"300 K": -174, "600 K": -193, "900 K": -226}, "gap_of_these_bands_eV": 4.37}, "structure": {"cell": {"a": 5.718, "c": 21.949}, "sites": [["Rb", "6c", 0, 0, 0.1984], ["Sr", "3a", 0, 0, 0], ["Cr", "6c", 0, 0, 0.3974], ["O", "6c", 0, 0, 0.3235], ["O", "18h", 0.1572, 0.8428, 0.5782]], "relaxed_in": "r²SCAN", "starting_structure": "a calculated one from the Materials Cloud three-dimensional crystals database, as copied in the data set Massive Atomic Diversity"}, "ground_state": {"method": "r²SCAN", "program": "dft", "energy_above_hull_meV_per_atom": 0, "magnetic_order": "none"}, "notes_on_the_results": {"notes": ["The bands are r²SCAN's, corrected by a fit to HSE06's own levels at 35 k-points. Near the edges the fit misses a point that is left out of it by about 1 meV, on average.", "The bands have a gap of 4.37 eV, against a gap of 3.21 eV in r²SCAN with spin–orbit coupling.", "Within 0.3 eV of their bottom, the conduction bands have minima at the zone-boundary point k = (0.5, 0, 0.5) (3 valleys), at Γ (one valley, 0.18 eV higher), at the zone-boundary point k = (0, 0, 1.5) (one valley, 0.26 eV higher), at the zone-boundary point k = (0, 0, 1.5) (one valley, 0.28 eV higher) and further off at other points. Here k is in the reciprocal axes of the conventional cell. Valleys with a barrier of under 15 meV between them count as one.", "The highest power factor is sought among the dopings of 10¹⁷ to 10²¹ per cm³ that give the coefficient the carriers' own sign, and leave the Fermi level within 0.5 eV of the gap. At 900 K it is still rising at one of those limits."]}, "run_times": {"this_property": ["r²SCAN+SOC single point with band energies, 3 runs (13 atoms, 50 k-points): from 5 s (bands at 5 k-points) to 19 s (bands at 67 k-points) on 16 vCPUs (AMD EPYC), summing to 35 s.", "Gaussian-process model of a hybrid's correction to the bands, 3 runs: 1 s each on 4 vCPUs (AMD EPYC), summing to 3 s.", "HSE06+SOC single point with band energies, 2 runs (13 atoms, 25 k-points, light settings): 74 s (bands at 12 k-points) and 88 s (bands at 18 k-points) on 16 vCPUs.", "BoltzTraP2, band interpolation and Boltzmann transport (13 atoms, 11 bands, 55 irreducible k-points): 4 s on 4 vCPUs (AMD EPYC).", "BoltzTraP2, band interpolation and search for valleys (13 atoms, 11 bands, 55 irreducible k-points): 2 s on 4 vCPUs (AMD EPYC).", "Together these used 53 vCPU-minutes."]}}